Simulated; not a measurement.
{"formula": "Pb2(SO4)F2", "space_group": "C2/c", "property": "relaxed structure and formation energy", "method": {"name": "r²SCAN", "program": "dft", "known_error": "On oxides and halides in our tests, it missed measured formation enthalpies by 0.07 eV per atom and volumes by 1% on average. Its competing phases and elements may have used any of our builds. Put on one zero, their energies agreed within 0.13 meV per atom in nine of ten, but about one magnetic run in fifty ended in another state."}, "notes": ["A learned potential took the relaxation's first steps, and DFT finished it. No distortion of lower symmetry was looked for, except any that an order of spins or orbitals brings, so the crystal may be unstable against one.", "The values with spin–orbit coupling rest on a further run, with no atom moved. All the others leave it out. In our tests on four compounds of Pb, formation energies lay 0.12 eV per atom below measured enthalpies on average without the coupling, and 0.03 below with it.", "The hull is built from a list of measured and predicted phases of these elements, in the same method. Most of those were relaxed by a learned potential and then loosely by DFT, which in a few left the potential's cell as it was.", "Without spin–orbit coupling, which lowers free atoms of Tl, Pb, Bi and Po, the cohesive energy is too high.", "A label such as O1 counts that element's sites, in the structure's order.", "The formation energy is relative to fcc Pb, orthorhombic S₈, O₂ molecules and F₂ molecules.", "Our list of phases has no other structure of this formula, so none was compared.", "The gap in r²SCAN is typically 20 to 30% too narrow, by our tests.", "With spin–orbit coupling a gap in r²SCAN is usually too narrow, so it needn't be nearer the real one than the gap without."], "values": {"formation_energy_eV_per_atom": -1.916, "energy_above_hull_meV_per_atom": 0, "cohesive_energy_eV_per_atom": 4.33, "band_gap_eV": 4.25, "gap_is_direct": false, "least_direct_gap_eV": 4.33, "density_g_per_cm3": 6.98, "volume_Å3_per_atom": 14.5, "magnetic_order": "none", "formation_energy_with_spin_orbit_eV_per_atom": -1.83, "band_gap_with_spin_orbit_eV": 3.73, "least_direct_gap_with_spin_orbit_eV": 3.84, "dimensions_of_bonding": 3, "is_polar": false, "nearest_neighbours_Å": {"S–O": 1.48, "Pb–F": 2.47}, "neighbours": {"Pb": "4 F at 2.47 to 2.63 Å and 4 O at 2.54 to 2.84 Å", "S": "4 O (2 at 1.48 and 2 at 1.49 Å)", "O1": "1 S at 1.49 Å and 2 Pb at 2.54 and 2.63 Å", "O2": "1 S at 1.48 Å and 2 Pb at 2.82 and 2.84 Å", "F": "4 Pb at 2.47 to 2.63 Å"}, "shortest_distances_of_other_pairs_Å": {"Pb–Pb": 3.98}, "lowest_mixture_of_other_formulas": [{"formula": "PbSO4", "space_group": "Pnma", "share_of_atoms": 0.667, "formation_energy_eV_per_atom": -1.587}, {"formula": "PbF2", "space_group": "Fm-3m", "share_of_atoms": 0.333, "formation_energy_eV_per_atom": -2.557, "structure_is_from": "the Materials Project"}], "energy_above_that_mixture_meV_per_atom": -5}, "measured": ["Measured at an unlisted temperature: a = 14.242 Å, b = 4.442 Å, c = 8.667 Å and β = 107.42° (Kampf, American Mineralogist 76, 278, 1991; COD 9001320). The relaxed volume is 0.2% smaller. In the measured cell, the relaxed fractional coordinates put every atom within 0.13 Å of its measured place.", "Measured: density 6.96 g/cm³ (grandreefite, single crystal, calculated from X-ray cell).", "Measured: volume 14.53 Å³/atom (diffraction)."], "structure": {"cell": {"a": 14.317, "b": 4.434, "c": 8.643, "beta": 107.91}, "sites": [["Pb", "8f", 0.155, -0.0118, 0.0765], ["S", "4e", 0, 0.5463, 0.25], ["O", "8f", -0.0054, 0.2562, 0.6077], ["O", "8f", 0.0899, 0.3609, 0.2874], ["F", "8f", 0.2471, 0.4677, 0.1209]], "relaxed_in": "r²SCAN", "before_relaxation": {"source": "a measured one from the Crystallography Open Database", "space_group": "C2/c", "cell": {"a": 14.242, "b": 4.442, "c": 8.667, "beta": 107.42}, "sites": [["Pb", "8f", 0.1548, 0.0089, 0.0785], ["S", "4e", 0, 0.55, 0.25], ["O", "8f", 0.003, 0.248, 0.615], ["O", "8f", 0.09, 0.358, 0.299], ["F", "8f", 0.247, 0.467, 0.127]]}}, "notes_on_the_results": {"notes": ["Through its 4 O and 4 F, Pb shares edges with 7 Pb, and corners with 2 Pb and 4 S. Through its 4 O, S shares corners with 8 Pb.", "The relaxed crystal is itself among the listed phases, one from the Materials Project, and the Materials Project or the COD lists a sample in its space group.", "No moments survive from a start with parallel spins.", "The band gap is indirect, from the zone-boundary point k = (0.5, 0.5, 0) to a point near k = (0.36, 0.36, 0.31). The least direct gap lies at the zone-boundary point k = (0.5, 0.5, 0). Here k is in the reciprocal axes of the conventional cell."]}, "run_times": {"relaxation_and_ground_state": ["r²SCAN single point, 2 runs (18 atoms): 12 s (30 k-points) and 16 s (36 k-points, spin-polarised) on 4 vCPUs (AMD EPYC).", "r²SCAN relaxation, 2 runs (18 atoms): 13 s (36 k-points, 7 steps) and 13 s (144 k-points, 2 steps) on 16 vCPUs (AMD EPYC).", "r²SCAN single point with band energies, 2 runs (18 atoms, 36 k-points): 9 s (bands at 99 k-points) and 11 s (bands at 60 k-points) on 16 vCPUs (AMD EPYC).", "r²SCAN single point with band energies (18 atoms, 36 k-points, bands at 30 k-points): 20 s on 4 vCPUs (AMD EPYC).", "r²SCAN+SOC single point with band energies, 2 runs (18 atoms, 30 k-points): 12 s (bands at 12 k-points) and 18 s (with a search for the band edges over many further k-points) on 16 vCPUs (AMD EPYC).", "Together these used 23 vCPU-minutes."]}}